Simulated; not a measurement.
{"formula": "Li2CO3", "space_group": "C2/c", "property": "the electronic and static permittivities, Born charges and optical vibrations at Γ", "method": {"name": "the dielectric response, starting from the crystal as relaxed in r²SCAN0", "program": "our DFT code", "run_in": "r²SCAN0", "as_run": ["Our DFT code calculated the response to a field and the vibrations at Γ by perturbation theory in r²SCAN0, for the relaxed crystal. The force constants come from a coarser k-mesh than usual, and are corrected by the change that r²SCAN shows between the two."], "by_quantity": ["birefringence: r²SCAN0, of the electrons alone, at long wavelengths; in size", "refractive index: r²SCAN0, of the electrons alone, at long wavelengths"], "in_general": "Perturbation theory gives the electronic permittivity and, except in most magnets, the Born charges. Where it can't take the ground state's functional, another stands in. Harmonic vibrations give the ions' part. Against measurements, r²SCAN's electronic permittivity was typically 5% off (HSE06's 2%), at worst 31% high or 66% low, and the top frequency 3%. Across 120 crystals, r²SCAN's static permittivity was typically 4% off below 20, and 21% above. Our DFT code gives the electrons' response and force constants. A repeat uses VASP. Our own scripts take slopes where runs give only forces or Berry phases, impose symmetry and sum rules, find the modes, and apply Gonze and Lee's formulas."}, "notes": ["Our DFT code calculated the response to a field and the vibrations at Γ by perturbation theory in r²SCAN0, for the relaxed crystal. The force constants come from a coarser k-mesh than usual, and are corrected by the change that r²SCAN shows between the two."], "structure": {"cell": {"a": 8.259, "b": 4.938, "c": 6.104, "beta": 114.17}, "sites": [["Li", "8f", 0.1971, 0.0527, 0.3368], ["C", "4e", 0, 0.5663, 0.25], ["O", "4e", 0, 0.8218, 0.25], ["O", "8f", 0.1465, 0.436, 0.3134]], "relaxed_in": "r²SCAN0", "starting_structure": "a measured one from the Crystallography Open Database"}, "values": {"electronic_permittivity": 2.25, "static_permittivity": 5.1, "refractive_index": 1.501, "birefringence": 0.129, "lowest_optical_vibration_at_Γ_in_cm⁻¹": 99, "highest_vibration_at_Γ_without_the_longitudinal_shift_in_cm⁻¹": 1550, "highest_vibration_at_Γ_with_the_longitudinal_shift_in_cm⁻¹": 1693}, "notes_on_the_results": {"notes": ["Electronic permittivity ε∞, with the ions held: 2.38 along b, and from 2.00 to 2.38 in the plane of a and c, with a mean of 2.25. Well below the gap and above the vibrations, the mean gives a refractive index of 1.501, and the birefringence is 0.129.", "Born charges in e, as means over directions: Li +1.05, C +2.14 (principal values +0.55, +2.92 and +2.95), O1 −1.40 (principal values −2.30, −1.16 and −0.73), O2 −1.43 (principal values −2.34, −1.06 and −0.89).", "Static permittivity, with the ions free and the cell held: 4.67 along b, and from 4.77 to 5.88 in the plane of a and c, with a mean of 5.11. Of the 2.86 that the ions add to the mean, 0.64 comes from the vibration at 364 cm⁻¹ (kinetic energy 68% Li and 29% O), 0.56 from that at 141 cm⁻¹ (87% O and 13% Li) and 0.37 from that at 519 cm⁻¹ (83% Li and 15% O). The polar vibrations' mean frequency, weighted by what each adds and taken over inverse squares, is 267 cm⁻¹.", "Optical vibrations at Γ, without the longitudinal shift, run from 99 to 1550 cm⁻¹, and number 33. The lowest one's kinetic energy is 80% O and 12% C, and the highest one's 73% C and 27% O. With the field that a long polar wave brings, the highest frequency in any direction is 1693 cm⁻¹."]}, "run_times": {"this_calculation": ["Our DFT code, r²SCAN0 DFPT Γ-point phonons with their ground state (12 atoms, 60 k-points): 13 min on 16 vCPUs (Intel Xeon).", "Our DFT code, r²SCAN DFPT Γ-point phonons with their ground state, 2 runs (12 atoms): 60 s (72 k-points) and 81 s (60 k-points) on 16 vCPUs (Intel Xeon).", "Our DFT code, r²SCAN0 single point (12 atoms, 24 k-points): 8 s on 16 vCPUs (AMD EPYC).", "Our DFT code, r²SCAN0 DFPT permittivity and Born charges with their ground state (12 atoms, 24 k-points): 77 s on 16 vCPUs (AMD EPYC).", "Together these used 4.4 vCPU-hours."]}}